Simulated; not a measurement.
{"formula": "Tl3Al7S12", "space_group": "P2_1", "property": "band gap", "method": {"name": "HSE06, without phonons or spin–orbit coupling, but for the values that name the coupling", "program": "dft", "known_error": "In our tests on 56 compounds of Tl, Pb or Bi, HSE06 without spin–orbit coupling missed the measured gap by 0.5 eV on average, and was usually too wide."}, "notes": ["HSE06's band edges were sought on its k-mesh, at points where the ground state's bands lie at or near their edges, and where its own levels pointed to a narrower gap. So a place that symmetry doesn't fix is usually taken from those bands, and is only rough.", "The change that spin–orbit coupling makes to the gap is from HSE06 made self-consistent with it.", "HSE06's band edges weren't searched for again with the coupling, so its gap with that may really be narrower.", "In our tests on 16 gaps under 4 eV, HSE06 with the coupling was 0.2 eV narrower than measured on average, and it can be 1 eV narrower in an ionic crystal.", "Coordinates of k are in the reciprocal axes of the conventional cell."], "caution": "The crystal's structure or ground state is in some doubt; see the notes after the results.", "values": {"band_gap_eV": 3.5, "gap_type": "indirect", "valence_top_at": "zone-boundary point k = (0.5, 0, −0.5)", "conduction_bottom_at": "near k = (0.15, 0, 0.09)", "least_direct_gap_eV": 3.68, "least_direct_gap_at": "near k = (0.13, 0, 0.37)", "band_gap_with_spin_orbit_eV": 3.3, "least_direct_gap_with_spin_orbit_eV": 3.46}, "structure": {"cell": {"a": 9.133, "b": 12.47, "c": 9.648, "beta": 96.08}, "sites": [["Tl", "2a", 0.0377, 0, 0.0213], ["Tl", "2a", 0.1213, 0.7761, 0.2692], ["Tl", "2a", 0.3811, 0.2734, 0.6659], ["Al", "2a", 0.0197, 0.2867, 0.3001], ["Al", "2a", 0.0317, 0.033, 0.4708], ["Al", "2a", 0.2887, 0.5139, 0.3072], ["Al", "2a", 0.3047, 0.6205, 0.6791], ["Al", "2a", 0.3326, 0.9203, 0.6744], ["Al", "2a", 0.3696, 0.2617, 0.1404], ["Al", "2a", 0.4795, 0.5149, 0.0206], ["S", "2a", 0.0493, 0.4689, 0.3261], ["S", "2a", 0.0723, 0.209, 0.5067], ["S", "2a", 0.1244, 0.2412, 0.1097], ["S", "2a", 0.1385, 0.4932, 0.7068], ["S", "2a", 0.2256, 0.7763, 0.7723], ["S", "2a", 0.2469, 0.9528, 0.4535], ["S", "2a", 0.2713, 0.5796, 0.0921], ["S", "2a", 0.328, 0.0574, 0.8223], ["S", "2a", 0.3555, 0.6443, 0.4581], ["S", "2a", 0.4283, 0.3614, 0.3419], ["S", "2a", 0.4706, 0.3403, 0.9686], ["S", "2a", 0.4735, 0.0937, 0.1879]], "relaxed_in": "r²SCAN", "starting_structure": "a calculated one from the Materials Project"}, "ground_state": {"method": "r²SCAN", "program": "dft", "energy_above_hull_meV_per_atom": 0, "band_gap_eV": 3.08, "band_gap_with_spin_orbit_eV": 2.86, "magnetic_order": "none"}, "notes_on_the_results": {"notes": ["The remaining notes are on the crystal's structure and ground state.", "The ground state's band edges weren't searched for again with spin–orbit coupling, so its gap with that may be too wide."]}, "run_times": {"this_property": ["HSE06 single point with band energies, 2 runs (44 atoms): 33 s (4 k-points, bands at 2 k-points) and 63 s (6 k-points, bands at 8 k-points) on 32 vCPUs (AMD EPYC).", "HSE06+SOC single point with band energies (44 atoms, 4 k-points, bands at 2 k-points): 3.8 min on 32 vCPUs (AMD EPYC).", "Together these used 2.9 vCPU-hours."]}}